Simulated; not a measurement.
{"material": "amorphous Si₄₅N₃₀C₂₅ at 2.381 g/cm³", "family": "covalent amorphous films", "design": {"base": "Si", "second": "N", "second_percent": 30, "third": "C", "third_percent": 25, "fourth": null, "fourth_percent": 0, "packing": 84}, "nominal_atomic_percent": {"C": 25.0, "N": 30.0, "Si": 45.0}, "method": "One cell of this glass, which learned potentials quenched from the melt and DFT then relaxed. One cell's values scatter about the glass's. Springs hindered gas molecules from forming while it was hot, and where there is Si they also hinder any O from bonding to C or H. The density is an input. So fast a quench leaves far more dangling bonds than a real film has, and the composition may really crystallise or unmix. VASP then calculated the cells in r²SCAN+rVV10 at one k-point, without spin. A cell counts as relaxed if no force is over 0.15 eV/Å. A learned potential proposes how the ions follow a strain or a field, and directions in which it slides are pinned. That can leave one cell's modulus a fifth too high. The moduli are Voigt's averages, an upper bound. Neighbours are counted within 0.4 Å of the sum of their covalent radii but not across four-membered rings, and their means are over the atoms other than hydrogen. The mean bond length averages each kind of bond's median, and leaves out bonds to hydrogen. The formation energy is from the elements' crystals and molecules, whose runs had their own cutoff and k-meshes, with no correction. The electrons' responses are plain r²SCAN's. The spectrum is of independent electrons on a finer mesh, with the empty bands raised by HSE06's shift. The index is at 633 nm, from ε∞ in a finite field, with that spectrum's dispersion. A defect's absorption can pull a cell's index below √ε∞.", "check_against_measurements": {"summary": "Against measurements on deposited films, at their measured densities, this method's mean error, and its root-mean-square error in a change, were: Young's modulus 15% high and 31% (9 cases, and 4 with no value); index 31% high and 76% (10 cases, and 7 with no value); dielectric constant κ 4% low and 23% (13 cases, and 1 with no value). Over amorphous materials of all sorts, they were 1% high and 2% for 50 bond lengths, and 1% high and 13% for 53 coordination numbers. The index did no better than predicting no change. No formation energy or thermal conductivity was compared.", "properties": {"Young's modulus": {"bar": "missed, with an error in a change of 31%, against a bar of 22% and 143% for predicting no change", "least_change_taken_as_resolved": "37%"}, "dielectric constant κ": {"bar": "missed, with an error in a change of 23%, against a bar of 15% and 40% for predicting no change", "least_change_taken_as_resolved": "27%"}, "mean bond length": {"bar": "missed, with an error in a change of 2.7% among films, against a bar of 2% and 22% for predicting no change", "least_change_taken_as_resolved": "4%"}, "mean coordination number": {"bar": "missed, with an error in a change of 13% (15% among films), against a bar of 10% and 69% for predicting no change", "least_change_taken_as_resolved": "17%"}}, "failed": {"refractive index": "an error in a change of 76%, against a bar of 3.5% and 18% for predicting no change"}}, "atoms_in_the_cell": {"C": 25, "N": 30, "Si": 45}, "density_g_per_cm3": 2.381, "youngs_modulus_gpa": 180.281, "mean_coordination": 3.56, "mean_bond_length_angstrom": 1.83, "formation_energy_ev_per_atom": -0.284, "pressure_gpa": -7.073, "bulk_modulus_gpa": 91.766, "shear_modulus_gpa": 76.874, "failures": [], "structure_from_the_learned_potential": {"cubic_cell_side_angstrom": 11.144, "positions_angstrom": {"C": [[3.64, 8.774, 10.33], [5.618, 4.053, 8.708], [10.506, 4.577, 10.976], [4.617, 9.283, 7.82], [2.922, 6.527, 8.64], [3.908, 4.178, 6.188], [4.151, 5.468, 11.077], [0.722, 4.878, 11.067], [9.817, 3.986, 1.072], [10.975, 10.939, 8.147], [6.785, 6.967, 10.62], [0.432, 5.21, 8.222], [3.786, 3.054, 1.431], [1.436, 2.178, 6.345], [8.624, 4.305, 8.235], [10.777, 2.631, 8.631], [8.157, 0.404, 3.934], [0.689, 2.368, 3.044], [4.121, 2.496, 11.101], [7.455, 2.137, 10.468], [8.379, 1.368, 7.032], [0.896, 7.52, 10.633], [10.215, 0.741, 0.068], [3.1, 5.288, 3.258], [6.726, 4.437, 1.412]], "N": [[8.536, 6.756, 1.965], [4.197, 0.976, 6.331], [1.446, 1.195, 10.528], [10.83, 0.352, 5.186], [1.946, 10.296, 6.643], [0.114, 5.009, 3.721], [9.465, 8.707, 0.239], [6.096, 1.555, 1.851], [8.412, 10.514, 9.386], [3.376, 2.506, 4.168], [6.991, 4.74, 6.1], [5.625, 0.086, 10.338], [10.066, 3.166, 5.576], [5.92, 7.281, 9.479], [8.833, 9.908, 6.486], [3.377, 0.246, 8.922], [1.323, 1.173, 2.279], [4.986, 6.464, 6.886], [7.749, 7.333, 7.131], [9.247, 8.549, 4.512], [2.675, 3.178, 8.975], [8.491, 4.525, 3.736], [7.761, 10.814, 0.768], [1.005, 9.862, 0.691], [10.852, 8.037, 7.042], [9.741, 5.885, 5.984], [1.688, 6.174, 5.837], [5.674, 3.794, 3.821], [1.353, 4.648, 1.118], [11.085, 7.933, 2.444]], "Si": [[9.609, 7.733, 3.065], [9.168, 10.361, 11.024], [9.129, 8.24, 6.313], [4.222, 6.99, 9.985], [0.766, 0.395, 6.593], [2.605, 2.249, 2.714], [11.1, 8.338, 0.828], [5.99, 5.544, 0.328], [10.215, 4.334, 9.177], [1.981, 8.863, 10.887], [7.696, 0.819, 2.143], [7.151, 3.809, 4.664], [0.774, 0.447, 0.788], [3.279, 5.88, 6.869], [4.503, 10.226, 9.511], [3.083, 4.809, 1.461], [5.488, 4.749, 6.997], [5.687, 1.584, 0.144], [5.617, 3.198, 2.207], [0.132, 2.048, 4.874], [9.457, 2.778, 7.255], [7.289, 0.273, 10.255], [8.352, 4.94, 2.039], [0.153, 6.365, 6.801], [8.218, 5.633, 6.949], [11.131, 1.075, 9.563], [4.135, 3.895, 9.789], [9.891, 4.669, 4.745], [9.329, 10.48, 4.889], [4.058, 4.119, 4.333], [8.187, 7.557, 0.438], [9.069, 10.973, 7.803], [5.937, 7.688, 7.723], [7.208, 3.377, 9.092], [2.911, 1.641, 9.833], [8.986, 2.177, 0.678], [7.803, 1.581, 5.28], [0.834, 9.312, 7.698], [3.587, 10.862, 7.183], [1.316, 6.062, 9.652], [1.65, 5.645, 4.201], [3.266, 2.26, 5.892], [0.182, 3.939, 2.258], [1.231, 3.33, 7.934], [2.937, 8.414, 8.464]]}}, "structure_relaxed_by_dft": {"cubic_cell_side_angstrom": 11.144, "positions_angstrom": {"C": [[3.663, 8.751, 10.307], [5.624, 4.06, 8.71], [10.471, 4.583, 10.983], [4.635, 9.275, 7.82], [2.913, 6.513, 8.622], [3.897, 4.185, 6.191], [4.123, 5.442, 11.076], [0.72, 4.913, 11.074], [9.802, 3.999, 1.056], [10.991, 10.941, 8.152], [6.751, 6.953, 10.609], [0.418, 5.199, 8.227], [3.783, 3.049, 1.438], [1.437, 2.197, 6.352], [8.614, 4.314, 8.225], [10.765, 2.616, 8.646], [8.159, 0.411, 3.941], [0.694, 2.378, 3.059], [4.12, 2.497, 11.099], [7.454, 2.125, 10.456], [8.334, 1.392, 7.067], [0.928, 7.53, 10.633], [10.223, 0.733, 0.078], [3.083, 5.31, 3.256], [6.715, 4.442, 1.419]], "N": [[8.523, 6.758, 1.961], [4.234, 1.008, 6.346], [1.458, 1.189, 10.547], [10.83, 0.372, 5.199], [1.97, 10.317, 6.645], [0.102, 5.011, 3.712], [9.491, 8.693, 0.227], [6.092, 1.535, 1.844], [8.435, 10.503, 9.387], [3.38, 2.526, 4.177], [6.983, 4.752, 6.088], [5.646, 0.078, 10.332], [10.072, 3.191, 5.601], [5.937, 7.228, 9.483], [8.844, 9.925, 6.487], [3.403, 0.243, 8.92], [1.322, 1.166, 2.299], [4.968, 6.469, 6.894], [7.73, 7.355, 7.107], [9.281, 8.577, 4.512], [2.665, 3.17, 8.972], [8.483, 4.505, 3.742], [7.782, 10.805, 0.774], [1.026, 9.855, 0.715], [10.854, 8.042, 7.046], [9.729, 5.907, 5.98], [1.678, 6.168, 5.848], [5.678, 3.808, 3.804], [1.341, 4.644, 1.097], [11.092, 7.863, 2.426]], "Si": [[9.62, 7.732, 3.072], [9.191, 10.351, 11.024], [9.142, 8.252, 6.312], [4.18, 6.933, 9.965], [0.782, 0.415, 6.599], [2.607, 2.239, 2.725], [11.129, 8.325, 0.824], [5.941, 5.508, 0.32], [10.188, 4.323, 9.176], [2.019, 8.86, 10.918], [7.685, 0.79, 2.157], [7.145, 3.792, 4.678], [0.777, 0.446, 0.808], [3.254, 5.874, 6.854], [4.524, 10.218, 9.51], [3.085, 4.815, 1.47], [5.479, 4.756, 6.995], [5.693, 1.589, 0.122], [5.596, 3.163, 2.212], [0.132, 2.068, 4.895], [9.444, 2.796, 7.26], [7.305, 0.268, 10.242], [8.341, 4.953, 2.062], [0.142, 6.363, 6.812], [8.212, 5.646, 6.946], [11.143, 1.06, 9.568], [4.125, 3.884, 9.774], [9.887, 4.672, 4.751], [9.35, 10.471, 4.888], [4.053, 4.151, 4.332], [8.218, 7.563, 0.436], [9.084, 10.988, 7.807], [5.93, 7.721, 7.658], [7.205, 3.318, 9.035], [2.916, 1.635, 9.843], [8.97, 2.158, 0.641], [7.761, 1.56, 5.306], [0.849, 9.326, 7.681], [3.607, 10.88, 7.178], [1.313, 6.081, 9.632], [1.639, 5.668, 4.195], [3.272, 2.275, 5.899], [0.166, 3.939, 2.266], [1.217, 3.324, 7.933], [2.933, 8.413, 8.455]]}}, "run_times": ["melt and quenches on learned NEPs in LAMMPS, and an anneal on PET-MAD-S 1.6, 6 runs (100 atoms): 2,411 to 4,282 s each on 4 vCPUs (AMD EPYC, Intel Xeon).", "r²SCAN+rVV10 relaxation in VASP, 6 runs (100 atoms): 378 to 945 s each on 16 vCPUs (AMD EPYC, Intel Xeon).", "r²SCAN response to a field in VASP, with no result: 102 s on 16 vCPUs (AMD EPYC).", "r²SCAN+rVV10 elastic constants in VASP, 6 runs (100 atoms): 896 to 2,249 s each on 16 vCPUs (AMD EPYC, Intel Xeon).", "HSE06 levels in VASP, 4 runs (100 atoms): 131 to 910 s each on 16 vCPUs (AMD EPYC).", "r²SCAN optical spectrum in VASP, 4 runs (100 atoms): 486 to 721 s each on 16 vCPUs (AMD EPYC).", "r²SCAN response to a field in VASP, 3 runs (100 atoms): 1,287 to 2,274 s each on 16 vCPUs (AMD EPYC, Intel Xeon).", "r²SCAN response to a field in VASP (again, by damped steps, as the Born charges had missed their sum rule), with no result: 12,144 s on 16 vCPUs (AMD EPYC).", "r²SCAN+rVV10 force constants in VASP, 3 runs (100 atoms): 585 to 718 s each on 16 vCPUs (AMD EPYC, Intel Xeon).", "r²SCAN response to a field in VASP (again, by damped steps, as the Born charges had missed their sum rule), 2 runs (100 atoms): 1,168 to 2,262 s each on 16 vCPUs (AMD EPYC, Intel Xeon)."]}